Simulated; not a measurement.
{"formula": "K3VMo3O13·2H2O", "space_group": "C2/m", "property": "effective masses", "method": {"name": "r²SCAN without spin–orbit coupling or phonons, as the bare bands' conductivity masses, averaged over each edge's carriers at 300 K", "program": "The DFT code and BoltzTraP2 26.3.1"}, "notes": ["A carrier's mass is the harmonic mean over directions.", "The distance to the next band is the least at one k-point, among the states within 0.1 eV of the edge.", "A density-of-states mass gives the effective density of states at 300 K, and can lie under the conductivity mass where a band isn't parabolic.", "Values are capped at 50 mₑ. A heavier mass is only rough, and the interpolation's noise can make it far too light.", "The remaining notes are on the crystal's structure and ground state.", "In a chromate or an alkali metal's vanadate, the gap in r²SCAN can be too wide, as four were by 15 to 23% in our tests."], "caution": "Some of these results are doubtful; see the notes after them.", "structure": {"cell": {"a": 14.711, "b": 12.765, "c": 9.295, "beta": 128.56}, "sites": [["K", "2a", 0, 0, 0], ["K", "2d", 0, 0.5, 0.5], ["K", "8j", 0.2143, 0.1943, 0.2712], ["V", "4i", 0.117, 0, 0.4932], ["Mo", "4i", 0.2715, 0, 0.9636], ["Mo", "8j", 0.066, 0.1763, 0.7275], ["O", "4i", 0.059, 0, 0.693], ["O", "4i", 0.1518, 0, 0.3591], ["O", "4i", 0.2359, 0, 0.11], ["O", "4i", 0.2507, 0, 0.7098], ["O", "4i", 0.4201, 0, 0.1048], ["O", "8j", 0.0386, 0.1754, 0.8826], ["O", "8j", 0.0796, 0.306, 0.6946], ["O", "8j", 0.0871, 0.1451, 0.4971], ["O", "8j", 0.1321, 0.3637, 0.3553], ["O", "8j", 0.2272, 0.1418, 0.883], ["H", "8j", 0.0491, 0.3741, 0.2664], ["H", "8j", 0.1655, 0.4156, 0.323]], "relaxed_in": "r²SCAN", "starting_structure": "a measured one from the Crystallography Open Database"}, "values": {"electron_mass_mₑ": "over 50", "electron_masses_by_direction_mₑ": {"at 5° from the normal to the ab plane": "over 50", "along b": "over 50", "at 5° from a": "over 50"}, "electron_density_of_states_mass_mₑ": 19, "effective_density_of_conduction_states_at_300_K_per_cm3": 2e+21, "conduction_bottom_at": "Γ", "distance_to_the_next_conduction_band_eV": 0.08, "hole_mass_mₑ": 36, "hole_masses_by_direction_mₑ": {"at 7° from c": 20, "along b": "over 50", "at 7° from the normal to the bc plane": "over 50"}, "hole_density_of_states_mass_mₑ": 11, "effective_density_of_valence_states_at_300_K_per_cm3": 8.8e+20, "valence_top_at": "Γ", "distance_to_the_next_valence_band_eV": 0.03}, "ground_state": {"method": "r²SCAN", "program": "dft", "energy_above_hull_meV_per_atom": 8, "magnetic_order": "none"}, "notes_on_the_results": {"notes": ["Electrons, whose edge lies at Γ: 240 mₑ at 5° from the normal to the ab plane, 340 along b and 1400 at 5° from a, with a harmonic mean of 380. Their density-of-states mass, with all bands and valleys, is 18.7 mₑ. At the edge's own wavevector, the next band lies 0.12 eV higher. Among the states within 0.1 eV of the edge, that vertical distance falls to about 0.08 eV.", "Holes, whose edge lies at Γ: 19.9 mₑ at 7° from c, 55 along b and 70 at 7° from the normal to the bc plane, with a harmonic mean of 36.2. Their density-of-states mass, with all bands and valleys, is 10.7 mₑ. At the edge's own wavevector, the next band lies 0.13 eV lower. Among the states within 0.1 eV of the edge, that vertical distance falls to about 0.03 eV."], "on_the_method": {"known_error": "We have no test on bands as narrow as its electrons' and holes', whose masses depend strongly on the functional, and whose real carriers often hop as small polarons."}}, "run_times": {"this_property": ["r²SCAN single point with band energies, 4 runs (52 atoms, 18 k-points): from 21 s (bands at 38 k-points) to 2.0 min (bands at 320 k-points) on 16 vCPUs (AMD EPYC), summing to 4.5 min.", "BoltzTraP2, band interpolation and Boltzmann transport (52 atoms, 13 bands, 51 irreducible k-points): 5 s on 4 vCPUs (AMD EPYC).", "Together these used 73 vCPU-minutes."]}}